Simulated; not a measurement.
{"formula": "Pd7Sn", "space_group": "Fm-3m", "property": "plasma frequency and Fermi velocity", "method": {"name": "r²SCAN", "program": "The DFT code and BoltzTraP2 26.3.1", "known_error": "In our tests on 28 metals, its plasma frequencies missed the measured ones by 13% in the median and were mostly too high, most of all in the magnets Fe and FeSn, at 1.7 and 2.6 times the measured."}, "notes": ["BoltzTraP2 interpolated the bands from 165 irreducible k-points. The sums over the Fermi surface are at 300 K, without spin–orbit coupling. The plasma frequency is Drude's, unscreened. All electrons are taken to have one mean free path λ, which isn't calculated. Correlations that make electrons heavier are left out."], "structure": {"cell": {"a": 7.908}, "sites": [["Pd", "4a", 0, 0, 0], ["Pd", "24d", 0, 0.25, 0.25], ["Sn", "4b", 0.5, 0.5, 0.5]], "relaxed_in": "r²SCAN", "starting_structure": "a calculated one from the Alexandria database"}, "values": {"plasma_frequency_eV": 3.54, "rms_fermi_velocity_1e5_m_per_s": 2.67, "resistivity_times_mean_free_path_1e-16_ohm_m2": 12.2}, "ground_state": {"method": "r²SCAN", "program": "dft", "energy_above_hull_meV_per_atom": 10, "magnetic_order": "none"}, "run_times": {"this_property": ["r²SCAN single point with band energies, 3 runs (8 atoms, 7×7×7 k-mesh): from 5 s (bands at 35 k-points) to 18 s (bands at 165 k-points) on 4 vCPUs (AMD EPYC), summing to 30 s.", "r²SCAN single point with band energies, 2 runs (8 atoms, 7×7×7 k-mesh, bands at 320 k-points): 9 s each on 16 vCPUs (AMD EPYC).", "BoltzTraP2, band interpolation and Boltzmann transport, 3 runs (8 atoms, 12 bands): from 10 s (72 irreducible k-points) to 11 s (35 irreducible k-points) on 4 vCPUs (Intel Xeon), summing to 31 s.", "Together these used 8.9 vCPU-minutes."]}}